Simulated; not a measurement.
{"formula": "HoY2Ag3S6", "space_group": "C2/m", "property": "band gap", "method": {"name": "HSE06, without phonons or spin–orbit coupling", "program": "our DFT code", "known_error": "In our tests on 80 compounds of Cu or Ag, HSE06 missed the measured gap by 0.35 eV on average, and was usually too narrow."}, "notes": ["HSE06's band edges were sought on its k-mesh, at points where the ground state's bands lie at or near their edges, and where its own levels pointed to a narrower gap. So a place that symmetry doesn't fix is usually taken from those bands, and is only rough.", "Real 4f levels can lie within the gap, and absorb light below it.", "Coordinates of k are in the reciprocal axes of the conventional cell.", "The remaining notes are on the crystal's structure and ground state.", "Ho is calculated as trivalent, with its 4f electrons held in the core, so their moment and levels are left out. Its PAW file is pslibrary's, regenerated with an added f projector that was set by agreement with VASP."], "caution": "The crystal's structure or ground state is in some doubt; see the notes after the results.", "values": {"band_gap_eV": 2.98, "gap_type": "indirect", "valence_top_at": "near k = (0.56, 0, 0.37)", "conduction_bottom_at": "zone-boundary point k = (1, 0, 0)", "least_direct_gap_eV": 3.09, "least_direct_gap_at": "near k = (0.56, 0, 0.37)"}, "structure": {"cell": {"a": 16.781, "b": 3.985, "c": 7.649, "beta": 99.74}, "sites": [["Ag", "2a", 0, 0, 0], ["Ag", "4i", 0.3332, 0, 0.667], ["Ho", "2c", 0, 0, 0.5], ["Y", "4i", 0.3335, 0, 0.1673], ["S", "4i", 0.1682, 0, 1.0791], ["S", "4i", 0.1643, 0, 0.5864], ["S", "4i", 0.5015, 0, 0.7439]], "relaxed_in": "r²SCAN+rVV10", "starting_structure": "a calculated one from the Alexandria database"}, "ground_state": {"method": "r²SCAN+rVV10", "program": "our DFT code", "energy_above_hull_meV_per_atom": 29, "band_gap_eV": 2.31, "magnetic_order_without_4f_moments": "none"}, "notes_on_the_results": {"notes": ["The remaining notes are on the crystal's structure and ground state.", "The crystal's relaxation moved far from the starting structure."]}, "run_times": {"this_property": ["Our DFT code, HSE06 single point with band energies (12 atoms, 36 k-points, bands at 7 k-points): 76 s on 16 vCPUs (AMD EPYC)."]}}